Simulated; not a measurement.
{"formula": "SrAgGe2", "space_group": "P2_1/m", "property": "Bader charges", "method": {"name": "r²SCAN, with Bader's analysis of the density", "program": "our DFT code", "known_error": "In our tests on over 100 crystals, our DFT code's and VASP's mean charges of an element differed by 0.01 e in the median, and by about 0.3 e at most, in perchlorates, where our DFT code's match a calculation with all the electrons."}, "notes": ["Sites are numbered by element in the order of the structure's list, and are given only where an element's atoms differ by 0.05 e or more.", "A Bader charge is not an oxidation state: in a salt it's usually smaller, and in an alloy it also counts how the atoms share the space.", "Our own script averages the atoms' charges, and gives any maximum of the density on a bond between two like atoms of a non-metal or metalloid to those atoms.", "Electrons between the atoms, as in an electride, count as an atom's unless the density has a maximum there."], "structure": {"cell": {"a": 4.704, "b": 4.078, "c": 9.768, "beta": 99.35}, "sites": [["Sr", "2e", 0.0692, 0.25, 0.1967], ["Ag", "2e", 0.4, 0.25, 0.6581], ["Ge", "2e", 0.4558, 0.25, 0.9268], ["Ge", "2e", 0.8386, 0.25, 0.518]], "relaxed_in": "r²SCAN", "starting_structure": "a calculated one from the Alexandria database"}, "values": {"mean_charges_e": {"Sr": 1.39, "Ag": -0.31, "Ge": -0.54}, "charges_of_unlike_sites_e": {"Ge1": -0.75, "Ge2": -0.33}, "mean_basin_volumes_Å3": {"Sr": 19.7, "Ag": 22.9, "Ge": 24.9}}, "ground_state": {"method": "r²SCAN", "program": "our DFT code", "energy_above_hull_meV_per_atom": 41, "magnetic_order": "none"}, "notes_on_the_results": {"notes": ["The remaining notes are on the crystal's structure and ground state.", "Another structure of this formula, one from Alexandria in space group Pnma, lies 20 meV per atom below the crystal."]}, "run_times": {"this_property": ["Our DFT code, r²SCAN single point with Bader charges (8 atoms, 504 k-points): 9 s on 16 vCPUs (AMD EPYC)."]}}